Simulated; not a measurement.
{"material": "amorphous Ta₀.₈La₀.₂O₂.₃ on 4H-SiC", "family": "amorphous insulators on GaN and silicon carbide", "design": {"channel": "4H-SiC", "host": "Ta", "guest": "La", "share": 0.2, "nitrogen": 0}, "what": "one periodic stack of amorphous Ta₀.₈La₀.₂O₂.₃ and 4H-SiC(0001), with two interfaces", "formula": "La6Ta24C120H24O81Si120", "method": "Quenched from the melt with the learned potential PET-MAD, and partly relaxed in r²SCAN with the channel's inner planes held. The barriers use this stack's line-up, HSE06 edges for the channel, and dielectric-dependent PBE0 edges for the vibrating glass. The channel is two mirrored halves, whose backs are capped with hydrogen and face each other across a gap.", "check_against_measurements": {"summary": "Barriers for holes were compared with 18 photoemission values from three groups, mostly of simple oxides on GaN. A change of insulator within one group's values was 0.63 eV off, against 1.03 eV for predicting no change, but among the metal oxides alone it was hardly better than predicting no change. Barriers for electrons failed the same check (1.6 eV off, no better than no change), and oxynitrides, the interface's own dipole and the other properties are unchecked.", "properties": {"barrier for holes": {"bar": "missed, with an error in a change of 0.63 eV, where 0.5 was allowed and predicting no change gives 1.03", "least_change_taken_as_resolved": "0.65 eV"}}, "failed": {"barrier for electrons": "an error in a change of 1.63 eV, against a bar of 0.50 and 1.60 for predicting no change"}}, "known_limit": "Against 12 measured cases on GaN and SiC, ten of this method's conduction edges were within about 0.8 eV, as often high as low. MgO's was about 3 eV too low, and that of an oxide of Al and Ti 1.5 eV too high. So a change in the barrier for electrons between insulators was no better than predicting none.", "caveats": ["By our own rule, a cell is partly crystallised if its cations' strongest Bragg peak is over half a perfect crystal's. Glassy ones have 0.15 to 0.4 of it, and some lie between.", "The hybrid's gaps of these glasses can miss those of real films by about 2 eV either way. Silica's is 9.9 eV against a measured 8.9 (Afanas'ev and Stesmans, 2000), and MgO's barriers on GaN are 2.3 eV for holes and 0.1 for electrons, against a measured 1.2 and 2.8 (Supardan and colleagues, 2019)."], "quench_ps": 13.8, "partly_crystallised": false, "strongest_bragg_peak_of_the_cations": 0.374, "barriers_ev": {"electrons": 0.853, "holes": 1.699}, "r2scan_gap_at_one_k_point_ev": 2.592, "largest_force_left_ev_angstrom": 0.081, "structure_from_learned_potential": {"lattice_angstrom": [[9.228, 5.328, 0.0], [-9.228, 5.328, 0.0], [0.0, 0.0, 46.704]], "sites_fractional": [["Si", 0.0036, 0.5018, 0.5862], ["Si", 0.1662, 0.8348, 0.5858], ["Si", 0.9984, 0.0011, 0.5861], ["Si", 0.1701, 0.3399, 0.5869], ["Si", 0.3421, 0.6743, 0.5882], ["Si", 0.3332, 0.1653, 0.5869], ["Si", 0.4992, 0.5025, 0.5877], ["Si", 0.6678, 0.84, 0.5862], ["Si", 0.4975, 0.9998, 0.5856], ["Si", 0.6663, 0.3328, 0.5888], ["Si", 0.8352, 0.6674, 0.586], ["Si", 0.8419, 0.1744, 0.5868], ["C", 0.1714, 0.6706, 0.5742], ["C", 0.3323, 0.0005, 0.5725], ["C", 0.1672, 0.1692, 0.5745], ["C", 0.3357, 0.5049, 0.5735], ["C", 0.502, 0.837, 0.5723], ["C", 0.501, 0.3347, 0.5747], ["C", 0.6679, 0.6697, 0.5745], ["C", 0.8354, 0.004, 0.5732], ["C", 0.6684, 0.1682, 0.5746], ["C", 0.8327, 0.4991, 0.5741], ["C", 0.0003, 0.8351, 0.5726], ["C", 0.0049, 0.3378, 0.572], ["Si", 0.168, 0.6673, 0.5332], ["Si", 0.3329, 0.9998, 0.5324], ["Si", 0.1667, 0.1673, 0.5332], ["Si", 0.3335, 0.5011, 0.5331], ["Si", 0.4999, 0.8336, 0.5325], ["Si", 0.5003, 0.3336, 0.5335], ["Si", 0.6665, 0.667, 0.5333], ["Si", 0.8336, 0.0008, 0.5327], ["Si", 0.6671, 0.1673, 0.5334], ["Si", 0.8326, 0.4991, 0.5332], ["Si", 0.0001, 0.8337, 0.5325], ["Si", 0.0011, 0.3341, 0.5325], ["C", 0.1667, 0.5, 0.5195], ["C", 0.3333, 0.8333, 0.5195], ["C", 0.1667, 1.0, 0.5195], ["C", 0.3333, 0.3333, 0.5195], ["C", 0.5, 0.6667, 0.5195], ["C", 0.5, 0.1667, 0.5195], ["C", 0.6667, 0.5, 0.5195], ["C", 0.8333, 0.8333, 0.5195], ["C", 0.6667, 1.0, 0.5195], ["C", 0.8333, 0.3333, 0.5195], ["C", 0.0, 0.6667, 0.5195], ["C", 0.0, 0.1667, 0.5195], ["Si", 0.1667, 0.5, 0.4789], ["Si", 0.3333, 0.8333, 0.4789], ["Si", 0.1667, 1.0, 0.4789], ["Si", 0.3333, 0.3333, 0.4789], ["Si", 0.5, 0.6667, 0.4789], ["Si", 0.5, 0.1667, 0.4789], ["Si", 0.6667, 0.5, 0.4789], ["Si", 0.8333, 0.8333, 0.4789], ["Si", 0.6667, 1.0, 0.4789], ["Si", 0.8333, 0.3333, 0.4789], ["Si", 0.0, 0.6667, 0.4789], ["Si", 0.0, 0.1667, 0.4789], ["C", 0.1667, 0.6667, 0.4654], ["C", 0.3333, 0.0, 0.4654], ["C", 0.1667, 0.1667, 0.4654], ["C", 0.3333, 0.5, 0.4654], ["C", 0.5, 0.8333, 0.4654], ["C", 0.5, 0.3333, 0.4654], ["C", 0.6667, 0.6667, 0.4654], ["C", 0.8333, 0.0, 0.4654], ["C", 0.6667, 0.1667, 0.4654], ["C", 0.8333, 0.5, 0.4654], ["C", 0.0, 0.8333, 0.4654], ["C", 0.0, 0.3333, 0.4654], ["Si", 0.1667, 0.6667, 0.425], ["Si", 0.3333, 0.0, 0.425], ["Si", 0.1667, 0.1667, 0.425], ["Si", 0.3333, 0.5, 0.425], ["Si", 0.5, 0.8333, 0.425], ["Si", 0.5, 0.3333, 0.425], ["Si", 0.6667, 0.6667, 0.425], ["Si", 0.8333, 0.0, 0.425], ["Si", 0.6667, 0.1667, 0.425], ["Si", 0.8333, 0.5, 0.425], ["Si", 0.0, 0.8333, 0.425], ["Si", 0.0, 0.3333, 0.425], ["C", 1.0, 0.5, 0.4117], ["C", 0.1667, 0.8333, 0.4117], ["C", 0.0, 0.0, 0.4117], ["C", 0.1667, 0.3333, 0.4117], ["C", 0.3333, 0.6667, 0.4117], ["C", 0.3333, 0.1667, 0.4117], ["C", 0.5, 0.5, 0.4117], ["C", 0.6667, 0.8333, 0.4117], ["C", 0.5, 1.0, 0.4117], ["C", 0.6667, 0.3333, 0.4117], ["C", 0.8333, 0.6667, 0.4117], ["C", 0.8333, 0.1667, 0.4117], ["Si", 1.0, 0.5, 0.3711], ["Si", 0.1667, 0.8333, 0.3711], ["Si", 0.0, 0.0, 0.3711], ["Si", 0.1667, 0.3333, 0.3711], ["Si", 0.3333, 0.6667, 0.3711], ["Si", 0.3333, 0.1667, 0.3711], ["Si", 0.5, 0.5, 0.3711], ["Si", 0.6667, 0.8333, 0.3711], ["Si", 0.5, 1.0, 0.3711], ["Si", 0.6667, 0.3333, 0.3711], ["Si", 0.8333, 0.6667, 0.3711], ["Si", 0.8333, 0.1667, 0.3711], ["C", 0.1667, 0.6667, 0.3576], ["C", 0.3333, 0.0, 0.3576], ["C", 0.1667, 0.1667, 0.3576], ["C", 0.3333, 0.5, 0.3576], ["C", 0.5, 0.8333, 0.3576], ["C", 0.5, 0.3333, 0.3576], ["C", 0.6667, 0.6667, 0.3576], ["C", 0.8333, 0.0, 0.3576], ["C", 0.6667, 0.1667, 0.3576], ["C", 0.8333, 0.5, 0.3576], ["C", 0.0, 0.8333, 0.3576], ["C", 0.0, 0.3333, 0.3576], ["H", 0.1667, 0.6667, 0.3347], ["H", 0.3333, 0.0, 0.3347], ["H", 0.1667, 0.1667, 0.3347], ["H", 0.3333, 0.5, 0.3347], ["H", 0.5, 0.8333, 0.3347], ["H", 0.5, 0.3333, 0.3347], ["H", 0.6667, 0.6667, 0.3347], ["H", 0.8333, 0.0, 0.3347], ["H", 0.6667, 0.1667, 0.3347], ["H", 0.8333, 0.5, 0.3347], ["H", 0.0, 0.8333, 0.3347], ["H", 0.0, 0.3333, 0.3347], ["Si", 0.9944, 0.4981, 0.004], ["Si", 0.1602, 0.8268, 0.9983], ["Si", 0.9991, 0.0104, 0.9971], ["Si", 0.171, 0.3375, 0.0016], ["Si", 0.3268, 0.6666, 0.9999], ["Si", 0.3364, 0.1702, 0.9984], ["Si", 0.4989, 0.5033, 0.0022], ["Si", 0.6623, 0.8343, 0.9974], ["Si", 0.5013, 0.0056, 0.9981], ["Si", 0.6654, 0.3391, 0.0013], ["Si", 0.8283, 0.6641, 0.9993], ["Si", 0.834, 0.1707, 0.9996], ["C", 0.1636, 0.6667, 0.0147], ["C", 0.3305, 0.999, 0.0111], ["C", 0.1689, 0.1683, 0.0128], ["C", 0.3329, 0.5047, 0.0144], ["C", 0.4964, 0.8356, 0.0118], ["C", 0.4976, 0.3346, 0.0144], ["C", 0.6663, 0.6707, 0.0131], ["C", 0.8301, 0.0012, 0.0121], ["C", 0.6666, 0.1701, 0.0128], ["C", 0.8298, 0.5021, 0.0152], ["C", 0.997, 0.8371, 0.0105], ["C", 0.0008, 0.3325, 0.0144], ["Si", 0.1669, 0.6674, 0.0544], ["Si", 0.3327, 0.9996, 0.0529], ["Si", 0.1671, 0.1664, 0.0535], ["Si", 0.3331, 0.5011, 0.0545], ["Si", 0.4995, 0.834, 0.0531], ["Si", 0.4992, 0.3331, 0.0543], ["Si", 0.6672, 0.668, 0.0537], ["Si", 0.8327, 0.9998, 0.053], ["Si", 0.6666, 0.1667, 0.0536], ["Si", 0.8323, 0.5006, 0.0548], ["Si", 0.9995, 0.8345, 0.0527], ["Si", 0.0001, 0.3325, 0.0545], ["C", 0.1667, 0.5, 0.0673], ["C", 0.3333, 0.8333, 0.0673], ["C", 0.1667, 1.0, 0.0673], ["C", 0.3333, 0.3333, 0.0673], ["C", 0.5, 0.6667, 0.0673], ["C", 0.5, 0.1667, 0.0673], ["C", 0.6667, 0.5, 0.0673], ["C", 0.8333, 0.8333, 0.0673], ["C", 0.6667, 1.0, 0.0673], ["C", 0.8333, 0.3333, 0.0673], ["C", 0.0, 0.6667, 0.0673], ["C", 0.0, 0.1667, 0.0673], ["Si", 0.1667, 0.5, 0.1078], ["Si", 0.3333, 0.8333, 0.1078], ["Si", 0.1667, 1.0, 0.1078], ["Si", 0.3333, 0.3333, 0.1078], ["Si", 0.5, 0.6667, 0.1078], ["Si", 0.5, 0.1667, 0.1078], ["Si", 0.6667, 0.5, 0.1078], ["Si", 0.8333, 0.8333, 0.1078], ["Si", 0.6667, 1.0, 0.1078], ["Si", 0.8333, 0.3333, 0.1078], ["Si", 0.0, 0.6667, 0.1078], ["Si", 0.0, 0.1667, 0.1078], ["C", 0.1667, 0.6667, 0.1213], ["C", 0.3333, 0.0, 0.1213], ["C", 0.1667, 0.1667, 0.1213], ["C", 0.3333, 0.5, 0.1213], ["C", 0.5, 0.8333, 0.1213], ["C", 0.5, 0.3333, 0.1213], ["C", 0.6667, 0.6667, 0.1213], ["C", 0.8333, 0.0, 0.1213], ["C", 0.6667, 0.1667, 0.1213], ["C", 0.8333, 0.5, 0.1213], ["C", 0.0, 0.8333, 0.1213], ["C", 0.0, 0.3333, 0.1213], ["Si", 0.1667, 0.6667, 0.1617], ["Si", 0.3333, 0.0, 0.1617], ["Si", 0.1667, 0.1667, 0.1617], ["Si", 0.3333, 0.5, 0.1617], ["Si", 0.5, 0.8333, 0.1617], ["Si", 0.5, 0.3333, 0.1617], ["Si", 0.6667, 0.6667, 0.1617], ["Si", 0.8333, 0.0, 0.1617], ["Si", 0.6667, 0.1667, 0.1617], ["Si", 0.8333, 0.5, 0.1617], ["Si", 0.0, 0.8333, 0.1617], ["Si", 0.0, 0.3333, 0.1617], ["C", 1.0, 0.5, 0.1751], ["C", 0.1667, 0.8333, 0.1751], ["C", 0.0, 0.0, 0.1751], ["C", 0.1667, 0.3333, 0.1751], ["C", 0.3333, 0.6667, 0.1751], ["C", 0.3333, 0.1667, 0.1751], ["C", 0.5, 0.5, 0.1751], ["C", 0.6667, 0.8333, 0.1751], ["C", 0.5, 1.0, 0.1751], ["C", 0.6667, 0.3333, 0.1751], ["C", 0.8333, 0.6667, 0.1751], ["C", 0.8333, 0.1667, 0.1751], ["Si", 1.0, 0.5, 0.2156], ["Si", 0.1667, 0.8333, 0.2156], ["Si", 0.0, 0.0, 0.2156], ["Si", 0.1667, 0.3333, 0.2156], ["Si", 0.3333, 0.6667, 0.2156], ["Si", 0.3333, 0.1667, 0.2156], ["Si", 0.5, 0.5, 0.2156], ["Si", 0.6667, 0.8333, 0.2156], ["Si", 0.5, 1.0, 0.2156], ["Si", 0.6667, 0.3333, 0.2156], ["Si", 0.8333, 0.6667, 0.2156], ["Si", 0.8333, 0.1667, 0.2156], ["C", 0.1667, 0.6667, 0.2291], ["C", 0.3333, 0.0, 0.2291], ["C", 0.1667, 0.1667, 0.2291], ["C", 0.3333, 0.5, 0.2291], ["C", 0.5, 0.8333, 0.2291], ["C", 0.5, 0.3333, 0.2291], ["C", 0.6667, 0.6667, 0.2291], ["C", 0.8333, 0.0, 0.2291], ["C", 0.6667, 0.1667, 0.2291], ["C", 0.8333, 0.5, 0.2291], ["C", 0.0, 0.8333, 0.2291], ["C", 0.0, 0.3333, 0.2291], ["H", 0.1667, 0.6667, 0.2521], ["H", 0.3333, 0.0, 0.2521], ["H", 0.1667, 0.1667, 0.2521], ["H", 0.3333, 0.5, 0.2521], ["H", 0.5, 0.8333, 0.2521], ["H", 0.5, 0.3333, 0.2521], ["H", 0.6667, 0.6667, 0.2521], ["H", 0.8333, 0.0, 0.2521], ["H", 0.6667, 0.1667, 0.2521], ["H", 0.8333, 0.5, 0.2521], ["H", 0.0, 0.8333, 0.2521], ["H", 0.0, 0.3333, 0.2521], ["O", 0.2569, 0.5734, 0.8355], ["Ta", 0.267, 0.8978, 0.8798], ["O", 0.3776, 0.8773, 0.6682], ["O", 0.3144, 0.3321, 0.7559], ["O", 0.6445, 0.8293, 0.9629], ["O", 0.6572, 0.0934, 0.6605], ["O", 0.3143, 0.9983, 0.8453], ["O", 0.3729, 0.6931, 0.623], ["O", 0.0047, 0.0534, 0.963], ["O", 0.6604, 0.4374, 0.6861], ["O", 0.3576, 0.3955, 0.8113], ["Ta", 0.676, 0.7239, 0.8001], ["O", 0.1301, 0.9702, 0.8901], ["Ta", 0.7711, 0.6075, 0.7052], ["O", 0.9347, 0.1144, 0.9045], ["O", 0.4525, 0.905, 0.8166], ["Ta", 0.3613, 0.3889, 0.9371], ["O", 0.3113, 0.1344, 0.7919], ["O", 0.8936, 0.0666, 0.7275], ["O", 0.6866, 0.8977, 0.6801], ["O", 0.4872, 0.502, 0.9675], ["O", 0.9738, 0.0188, 0.8514], ["Ta", 0.0236, 0.6909, 0.7641], ["O", 0.7675, 0.6525, 0.8251], ["O", 0.4726, 0.9834, 0.6207], ["O", 0.381, 0.6219, 0.7342], ["O", 0.4618, 0.6826, 0.6734], ["Ta", 0.5287, 0.7461, 0.7131], ["O", 0.1546, 0.8407, 0.6219], ["O", 0.1528, 0.9554, 0.6692], ["La", 0.88, 0.7553, 0.8703], ["O", 0.7215, 0.6286, 0.909], ["O", 0.664, 0.6847, 0.7215], ["O", 0.3027, 0.2553, 0.866], ["O", 0.1906, 0.2315, 0.9193], ["O", 0.1768, 0.355, 0.6224], ["O", 0.8803, 0.746, 0.6775], ["O", 0.5843, 0.3318, 0.8132], ["O", 0.4115, 0.0429, 0.9088], ["O", 0.3287, 0.1399, 0.6214], ["La", 0.0787, 0.0861, 0.7581], ["O", 0.8556, 0.6794, 0.6212], ["O", 0.8912, 0.5482, 0.791], ["O", 0.1413, 0.8115, 0.7981], ["O", 0.1864, 0.3434, 0.9661], ["La", 0.8581, 0.1189, 0.8161], ["O", 0.1005, 0.7321, 0.8658], ["O", 0.6617, 0.8613, 0.6209], ["O", 0.3607, 0.1872, 0.963], ["O", 0.4257, 0.8385, 0.8722], ["Ta", 0.0074, 0.213, 0.9393], ["Ta", 0.5921, 0.1113, 0.7491], ["O", 0.1093, 0.3175, 0.862], ["Ta", 0.347, 0.4927, 0.6517], ["Ta", 0.1044, 0.1355, 0.8794], ["O", 0.4773, 0.6862, 0.798], ["Ta", 0.4623, 0.3406, 0.7788], ["O", 0.8199, 0.5136, 0.8622], ["O", 0.5094, 0.3578, 0.9222], ["O", 0.1479, 0.6306, 0.7547], ["O", 0.707, 0.2006, 0.7124], ["Ta", 0.6648, 0.2787, 0.6639], ["O", 0.7013, 0.2996, 0.9179], ["O", 0.582, 0.9323, 0.7278], ["La", 0.4897, 0.7824, 0.9261], ["O", 0.459, 0.1667, 0.6735], ["O", 0.1444, 0.7862, 0.964], ["O", 0.868, 0.3895, 0.6686], ["O", 0.8749, 0.5798, 0.7327], ["O", 0.8742, 0.1994, 0.6206], ["O", 0.6041, 0.5478, 0.7767], ["O", 0.81, 0.6348, 0.9647], ["O", 0.6592, 0.3219, 0.6247], ["O", 0.0665, 0.415, 0.9244], ["Ta", 0.3172, 0.4244, 0.8479], ["O", 0.9467, 0.5847, 0.9183], ["O", 0.1729, 0.4842, 0.6673], ["O", 0.2437, 0.738, 0.9122], ["O", 0.6591, 0.3472, 0.9665], ["O", 0.4819, 0.5942, 0.8592], ["Ta", 0.5208, 0.1826, 0.9362], ["O", 0.8545, 0.1888, 0.9644], ["Ta", 0.0035, 0.3548, 0.6482], ["Ta", 0.1176, 0.6172, 0.9416], ["O", 0.411, 0.9816, 0.7657], ["O", 0.0476, 0.2391, 0.7884], ["O", 0.3821, 0.5397, 0.9158], ["O", 0.717, 0.1426, 0.7771], ["O", 0.6671, 0.841, 0.8346], ["Ta", 0.7506, 0.5076, 0.9321], ["O", 0.3663, 0.3821, 0.676], ["O", 0.4853, 0.5012, 0.6222], ["O", 0.8618, 0.3394, 0.8316], ["O", 0.0513, 0.8616, 0.7476], ["O", 0.3036, 0.6556, 0.9642], ["Ta", 0.5385, 0.8739, 0.6496], ["O", 0.5143, 0.0309, 0.9625], ["O", 0.985, 0.982, 0.6221], ["O", 0.0098, 0.4962, 0.6205], ["O", 0.9514, 0.1936, 0.6749], ["La", 0.0173, 0.4783, 0.8735], ["Ta", 0.9926, 0.8394, 0.6438], ["Ta", 0.7926, 0.0869, 0.6986], ["O", 0.9821, 0.4914, 0.9697], ["Ta", 0.7751, 0.454, 0.8233], ["O", 0.8175, 0.8912, 0.7837], ["Ta", 0.3217, 0.9686, 0.8034], ["Ta", 0.4583, 0.757, 0.8382], ["O", 0.5511, 0.2678, 0.7531], ["Ta", 0.3317, 0.0136, 0.6512], ["La", 0.2444, 0.4981, 0.7768]]}, "structure_after_r2scan": {"lattice_angstrom": [[9.228, 5.328, 0.0], [-9.228, 5.328, 0.0], [0.0, 0.0, 46.704]], "sites_fractional": [["Si", 0.0019, 0.4988, 0.5866], ["Si", 0.1651, 0.8318, 0.5854], ["Si", 0.997, 0.998, 0.5865], ["Si", 0.1685, 0.3362, 0.5867], ["Si", 0.3408, 0.6713, 0.5882], ["Si", 0.3328, 0.1628, 0.5869], ["Si", 0.498, 0.4996, 0.5876], ["Si", 0.6664, 0.8376, 0.5862], ["Si", 0.4975, 0.9977, 0.5857], ["Si", 0.6656, 0.3307, 0.5876], ["Si", 0.8337, 0.6651, 0.5859], ["Si", 0.8399, 0.1713, 0.5866], ["C", 0.1696, 0.6674, 0.5743], ["C", 0.3318, 0.998, 0.5725], ["C", 0.1663, 0.1662, 0.5746], ["C", 0.3343, 0.5019, 0.5735], ["C", 0.5008, 0.8348, 0.5723], ["C", 0.4999, 0.3325, 0.5744], ["C", 0.6666, 0.6675, 0.5745], ["C", 0.8345, 0.0016, 0.5733], ["C", 0.6674, 0.1659, 0.5742], ["C", 0.8324, 0.4975, 0.5739], ["C", 0.9996, 0.833, 0.5726], ["C", 0.0035, 0.3352, 0.5722], ["Si", 0.1677, 0.6666, 0.5333], ["Si", 0.3329, 0.9993, 0.5325], ["Si", 0.1664, 0.1666, 0.5333], ["Si", 0.3332, 0.5006, 0.5332], ["Si", 0.4997, 0.8332, 0.5326], ["Si", 0.4999, 0.3332, 0.5334], ["Si", 0.6663, 0.6667, 0.5333], ["Si", 0.8336, 0.0004, 0.5328], ["Si", 0.6669, 0.1665, 0.5332], ["Si", 0.8327, 0.499, 0.5331], ["Si", 1.0, 0.8334, 0.5325], ["Si", 0.0009, 0.3338, 0.5326], ["C", 0.1667, 0.5, 0.5195], ["C", 0.3333, 0.8333, 0.5195], ["C", 0.1667, 1.0, 0.5195], ["C", 0.3333, 0.3333, 0.5195], ["C", 0.5, 0.6667, 0.5195], ["C", 0.5, 0.1667, 0.5195], ["C", 0.6667, 0.5, 0.5195], ["C", 0.8333, 0.8333, 0.5195], ["C", 0.6667, 1.0, 0.5195], ["C", 0.8333, 0.3333, 0.5195], ["C", 0.0, 0.6667, 0.5195], ["C", 0.0, 0.1667, 0.5195], ["Si", 0.1667, 0.5, 0.4789], ["Si", 0.3333, 0.8333, 0.4789], ["Si", 0.1667, 1.0, 0.4789], ["Si", 0.3333, 0.3333, 0.4789], ["Si", 0.5, 0.6667, 0.4789], ["Si", 0.5, 0.1667, 0.4789], ["Si", 0.6667, 0.5, 0.4789], ["Si", 0.8333, 0.8333, 0.4789], ["Si", 0.6667, 1.0, 0.4789], ["Si", 0.8333, 0.3333, 0.4789], ["Si", 0.0, 0.6667, 0.4789], ["Si", 0.0, 0.1667, 0.4789], ["C", 0.1667, 0.6667, 0.4654], ["C", 0.3333, 0.0, 0.4654], ["C", 0.1667, 0.1667, 0.4654], ["C", 0.3333, 0.5, 0.4654], ["C", 0.5, 0.8333, 0.4654], ["C", 0.5, 0.3333, 0.4654], ["C", 0.6667, 0.6667, 0.4654], ["C", 0.8333, 0.0, 0.4654], ["C", 0.6667, 0.1667, 0.4654], ["C", 0.8333, 0.5, 0.4654], ["C", 0.0, 0.8333, 0.4654], ["C", 0.0, 0.3333, 0.4654], ["Si", 0.1667, 0.6667, 0.425], ["Si", 0.3333, 0.0, 0.425], ["Si", 0.1667, 0.1667, 0.425], ["Si", 0.3333, 0.5, 0.425], ["Si", 0.5, 0.8333, 0.425], ["Si", 0.5, 0.3333, 0.425], ["Si", 0.6667, 0.6667, 0.425], ["Si", 0.8333, 0.0, 0.425], ["Si", 0.6667, 0.1667, 0.425], ["Si", 0.8333, 0.5, 0.425], ["Si", 0.0, 0.8333, 0.425], ["Si", 0.0, 0.3333, 0.425], ["C", 1.0, 0.5, 0.4117], ["C", 0.1667, 0.8333, 0.4117], ["C", 0.0, 0.0, 0.4117], ["C", 0.1667, 0.3333, 0.4117], ["C", 0.3333, 0.6667, 0.4117], ["C", 0.3333, 0.1667, 0.4117], ["C", 0.5, 0.5, 0.4117], ["C", 0.6667, 0.8333, 0.4117], ["C", 0.5, 1.0, 0.4117], ["C", 0.6667, 0.3333, 0.4117], ["C", 0.8333, 0.6667, 0.4117], ["C", 0.8333, 0.1667, 0.4117], ["Si", 1.0, 0.5, 0.3711], ["Si", 0.1667, 0.8333, 0.3711], ["Si", 0.0, 0.0, 0.3711], ["Si", 0.1667, 0.3333, 0.3711], ["Si", 0.3333, 0.6667, 0.3711], ["Si", 0.3333, 0.1667, 0.3711], ["Si", 0.5, 0.5, 0.3711], ["Si", 0.6667, 0.8333, 0.3711], ["Si", 0.5, 1.0, 0.3711], ["Si", 0.6667, 0.3333, 0.3711], ["Si", 0.8333, 0.6667, 0.3711], ["Si", 0.8333, 0.1667, 0.3711], ["C", 0.1667, 0.6667, 0.3576], ["C", 0.3333, 0.0, 0.3576], ["C", 0.1667, 0.1667, 0.3576], ["C", 0.3333, 0.5, 0.3576], ["C", 0.5, 0.8333, 0.3576], ["C", 0.5, 0.3333, 0.3576], ["C", 0.6667, 0.6667, 0.3576], ["C", 0.8333, 0.0, 0.3576], ["C", 0.6667, 0.1667, 0.3576], ["C", 0.8333, 0.5, 0.3576], ["C", 0.0, 0.8333, 0.3576], ["C", 0.0, 0.3333, 0.3576], ["H", 0.1667, 0.6667, 0.3347], ["H", 0.3333, 0.0, 0.3347], ["H", 0.1667, 0.1667, 0.3347], ["H", 0.3333, 0.5, 0.3347], ["H", 0.5, 0.8333, 0.3347], ["H", 0.5, 0.3333, 0.3347], ["H", 0.6667, 0.6667, 0.3347], ["H", 0.8333, 0.0, 0.3347], ["H", 0.6667, 0.1667, 0.3347], ["H", 0.8333, 0.5, 0.3347], ["H", 0.0, 0.8333, 0.3347], ["H", 0.0, 0.3333, 0.3347], ["Si", 0.9947, 0.4956, 0.0037], ["Si", 0.1611, 0.8247, 0.9984], ["Si", 0.9997, 0.007, 0.9977], ["Si", 0.1712, 0.3344, 0.0016], ["Si", 0.3278, 0.6638, 0.0003], ["Si", 0.337, 0.1675, 0.9987], ["Si", 0.4995, 0.5009, 0.0021], ["Si", 0.6639, 0.8325, 0.998], ["Si", 0.502, 0.003, 0.9987], ["Si", 0.6657, 0.3362, 0.0017], ["Si", 0.829, 0.6614, 0.9993], ["Si", 0.8347, 0.1682, 0.9998], ["C", 0.1639, 0.6644, 0.0146], ["C", 0.3308, 0.9967, 0.0113], ["C", 0.1694, 0.166, 0.013], ["C", 0.3334, 0.502, 0.0144], ["C", 0.4972, 0.8333, 0.012], ["C", 0.4983, 0.3329, 0.0144], ["C", 0.667, 0.6682, 0.0131], ["C", 0.831, 0.9993, 0.0125], ["C", 0.6676, 0.1681, 0.013], ["C", 0.8308, 0.4999, 0.0152], ["C", 0.9977, 0.8345, 0.0105], ["C", 0.0016, 0.331, 0.0143], ["Si", 0.1668, 0.6669, 0.0544], ["Si", 0.3325, 0.999, 0.0529], ["Si", 0.1673, 0.166, 0.0536], ["Si", 0.3331, 0.5005, 0.0544], ["Si", 0.4994, 0.8335, 0.0532], ["Si", 0.4993, 0.3329, 0.0543], ["Si", 0.6672, 0.6674, 0.0536], ["Si", 0.8328, 0.9995, 0.0532], ["Si", 0.6669, 0.1665, 0.0537], ["Si", 0.8324, 0.5002, 0.0547], ["Si", 0.9995, 0.8338, 0.0527], ["Si", 0.0003, 0.3323, 0.0544], ["C", 0.1667, 0.5, 0.0673], ["C", 0.3333, 0.8333, 0.0673], ["C", 0.1667, 1.0, 0.0673], ["C", 0.3333, 0.3333, 0.0673], ["C", 0.5, 0.6667, 0.0673], ["C", 0.5, 0.1667, 0.0673], ["C", 0.6667, 0.5, 0.0673], ["C", 0.8333, 0.8333, 0.0673], ["C", 0.6667, 1.0, 0.0673], ["C", 0.8333, 0.3333, 0.0673], ["C", 0.0, 0.6667, 0.0673], ["C", 0.0, 0.1667, 0.0673], ["Si", 0.1667, 0.5, 0.1078], ["Si", 0.3333, 0.8333, 0.1078], ["Si", 0.1667, 1.0, 0.1078], ["Si", 0.3333, 0.3333, 0.1078], ["Si", 0.5, 0.6667, 0.1078], ["Si", 0.5, 0.1667, 0.1078], ["Si", 0.6667, 0.5, 0.1078], ["Si", 0.8333, 0.8333, 0.1078], ["Si", 0.6667, 1.0, 0.1078], ["Si", 0.8333, 0.3333, 0.1078], ["Si", 0.0, 0.6667, 0.1078], ["Si", 0.0, 0.1667, 0.1078], ["C", 0.1667, 0.6667, 0.1213], ["C", 0.3333, 0.0, 0.1213], ["C", 0.1667, 0.1667, 0.1213], ["C", 0.3333, 0.5, 0.1213], ["C", 0.5, 0.8333, 0.1213], ["C", 0.5, 0.3333, 0.1213], ["C", 0.6667, 0.6667, 0.1213], ["C", 0.8333, 0.0, 0.1213], ["C", 0.6667, 0.1667, 0.1213], ["C", 0.8333, 0.5, 0.1213], ["C", 0.0, 0.8333, 0.1213], ["C", 0.0, 0.3333, 0.1213], ["Si", 0.1667, 0.6667, 0.1617], ["Si", 0.3333, 0.0, 0.1617], ["Si", 0.1667, 0.1667, 0.1617], ["Si", 0.3333, 0.5, 0.1617], ["Si", 0.5, 0.8333, 0.1617], ["Si", 0.5, 0.3333, 0.1617], ["Si", 0.6667, 0.6667, 0.1617], ["Si", 0.8333, 0.0, 0.1617], ["Si", 0.6667, 0.1667, 0.1617], ["Si", 0.8333, 0.5, 0.1617], ["Si", 0.0, 0.8333, 0.1617], ["Si", 0.0, 0.3333, 0.1617], ["C", 1.0, 0.5, 0.1751], ["C", 0.1667, 0.8333, 0.1751], ["C", 0.0, 0.0, 0.1751], ["C", 0.1667, 0.3333, 0.1751], ["C", 0.3333, 0.6667, 0.1751], ["C", 0.3333, 0.1667, 0.1751], ["C", 0.5, 0.5, 0.1751], ["C", 0.6667, 0.8333, 0.1751], ["C", 0.5, 1.0, 0.1751], ["C", 0.6667, 0.3333, 0.1751], ["C", 0.8333, 0.6667, 0.1751], ["C", 0.8333, 0.1667, 0.1751], ["Si", 1.0, 0.5, 0.2156], ["Si", 0.1667, 0.8333, 0.2156], ["Si", 0.0, 0.0, 0.2156], ["Si", 0.1667, 0.3333, 0.2156], ["Si", 0.3333, 0.6667, 0.2156], ["Si", 0.3333, 0.1667, 0.2156], ["Si", 0.5, 0.5, 0.2156], ["Si", 0.6667, 0.8333, 0.2156], ["Si", 0.5, 1.0, 0.2156], ["Si", 0.6667, 0.3333, 0.2156], ["Si", 0.8333, 0.6667, 0.2156], ["Si", 0.8333, 0.1667, 0.2156], ["C", 0.1667, 0.6667, 0.2291], ["C", 0.3333, 0.0, 0.2291], ["C", 0.1667, 0.1667, 0.2291], ["C", 0.3333, 0.5, 0.2291], ["C", 0.5, 0.8333, 0.2291], ["C", 0.5, 0.3333, 0.2291], ["C", 0.6667, 0.6667, 0.2291], ["C", 0.8333, 0.0, 0.2291], ["C", 0.6667, 0.1667, 0.2291], ["C", 0.8333, 0.5, 0.2291], ["C", 0.0, 0.8333, 0.2291], ["C", 0.0, 0.3333, 0.2291], ["H", 0.1667, 0.6667, 0.2521], ["H", 0.3333, 0.0, 0.2521], ["H", 0.1667, 0.1667, 0.2521], ["H", 0.3333, 0.5, 0.2521], ["H", 0.5, 0.8333, 0.2521], ["H", 0.5, 0.3333, 0.2521], ["H", 0.6667, 0.6667, 0.2521], ["H", 0.8333, 0.0, 0.2521], ["H", 0.6667, 0.1667, 0.2521], ["H", 0.8333, 0.5, 0.2521], ["H", 0.0, 0.8333, 0.2521], ["H", 0.0, 0.3333, 0.2521], ["O", 0.2636, 0.5406, 0.8374], ["Ta", 0.2813, 0.8824, 0.8799], ["O", 0.3741, 0.8692, 0.6676], ["O", 0.3294, 0.3053, 0.7562], ["O", 0.6498, 0.8278, 0.9635], ["O", 0.6565, 0.0838, 0.6628], ["O", 0.3288, 0.9808, 0.845], ["O", 0.3707, 0.6872, 0.623], ["O", 0.0053, 0.0459, 0.9635], ["O", 0.6596, 0.4197, 0.6862], ["O", 0.3632, 0.3606, 0.8121], ["Ta", 0.6876, 0.6969, 0.8013], ["O", 0.142, 0.9485, 0.8915], ["Ta", 0.7826, 0.587, 0.7053], ["O", 0.9389, 0.0986, 0.9053], ["O", 0.4296, 0.8485, 0.8162], ["Ta", 0.3629, 0.3774, 0.9376], ["O", 0.3178, 0.1056, 0.7919], ["O", 0.9079, 0.0342, 0.7248], ["O", 0.6857, 0.8819, 0.6795], ["O", 0.4879, 0.4986, 0.9673], ["O", 0.9775, 0.9876, 0.8539], ["Ta", 0.028, 0.6614, 0.7641], ["O", 0.7756, 0.6246, 0.8267], ["O", 0.476, 0.9829, 0.621], ["O", 0.3879, 0.5938, 0.7334], ["O", 0.4601, 0.6718, 0.673], ["Ta", 0.5347, 0.7213, 0.7128], ["O", 0.154, 0.8356, 0.6219], ["O", 0.1531, 0.9555, 0.6686], ["La", 0.8968, 0.7297, 0.8719], ["O", 0.7241, 0.6137, 0.9088], ["O", 0.6743, 0.6645, 0.7207], ["O", 0.3093, 0.2281, 0.8685], ["O", 0.1918, 0.217, 0.9202], ["O", 0.1723, 0.3472, 0.6223], ["O", 0.8937, 0.7251, 0.6775], ["O", 0.5931, 0.3024, 0.8151], ["O", 0.4256, 0.0312, 0.9086], ["O", 0.3293, 0.1376, 0.6214], ["La", 0.0905, 0.0569, 0.7572], ["O", 0.8528, 0.6749, 0.6209], ["O", 0.8939, 0.5201, 0.791], ["O", 0.1321, 0.7873, 0.7988], ["O", 0.187, 0.3366, 0.9661], ["La", 0.8771, 0.0947, 0.818], ["O", 0.1186, 0.7143, 0.8653], ["O", 0.6596, 0.8568, 0.621], ["O", 0.3625, 0.1827, 0.9633], ["O", 0.4382, 0.8171, 0.8726], ["Ta", 0.0081, 0.2038, 0.9397], ["Ta", 0.6004, 0.0765, 0.7523], ["O", 0.1133, 0.2839, 0.8611], ["Ta", 0.3433, 0.4834, 0.6512], ["Ta", 0.1086, 0.1108, 0.8815], ["O", 0.4857, 0.6511, 0.7992], ["Ta", 0.473, 0.3112, 0.7803], ["O", 0.8357, 0.4876, 0.863], ["O", 0.5113, 0.3474, 0.9223], ["O", 0.1567, 0.6037, 0.7573], ["O", 0.7284, 0.1751, 0.7183], ["Ta", 0.6629, 0.2692, 0.6617], ["O", 0.7071, 0.2907, 0.9192], ["O", 0.5885, 0.9026, 0.7293], ["La", 0.4967, 0.7709, 0.9269], ["O", 0.4604, 0.1587, 0.6732], ["O", 0.1466, 0.7828, 0.9639], ["O", 0.8637, 0.3766, 0.6694], ["O", 0.8822, 0.5509, 0.7325], ["O", 0.8669, 0.1929, 0.6207], ["O", 0.6138, 0.5182, 0.7781], ["O", 0.8125, 0.6308, 0.9645], ["O", 0.659, 0.3186, 0.6234], ["O", 0.0662, 0.404, 0.9242], ["Ta", 0.3261, 0.3928, 0.8488], ["O", 0.9534, 0.5829, 0.9183], ["O", 0.1697, 0.4762, 0.6672], ["O", 0.252, 0.7297, 0.9127], ["O", 0.6596, 0.3419, 0.9668], ["O", 0.4914, 0.5636, 0.8593], ["Ta", 0.5241, 0.1743, 0.9364], ["O", 0.8552, 0.183, 0.9645], ["Ta", 0.0007, 0.3461, 0.6483], ["Ta", 0.1221, 0.6152, 0.9421], ["O", 0.4119, 0.9485, 0.7666], ["O", 0.0584, 0.2098, 0.7873], ["O", 0.3801, 0.5247, 0.9154], ["O", 0.7145, 0.0968, 0.7818], ["O", 0.6734, 0.8167, 0.8345], ["Ta", 0.757, 0.4984, 0.9328], ["O", 0.3608, 0.372, 0.6757], ["O", 0.4839, 0.4954, 0.6222], ["O", 0.8759, 0.3148, 0.8314], ["O", 0.0606, 0.8313, 0.7461], ["O", 0.3044, 0.6497, 0.9647], ["Ta", 0.5369, 0.8658, 0.6501], ["O", 0.5154, 0.0258, 0.9633], ["O", 0.9835, 0.976, 0.6224], ["O", 0.0057, 0.4903, 0.6211], ["O", 0.9529, 0.1839, 0.6743], ["La", 0.0355, 0.4591, 0.8734], ["Ta", 0.9925, 0.8317, 0.6437], ["Ta", 0.8017, 0.0679, 0.6991], ["O", 0.9814, 0.4866, 0.9692], ["Ta", 0.7847, 0.4267, 0.8241], ["O", 0.8328, 0.862, 0.7847], ["Ta", 0.3186, 0.9347, 0.8036], ["Ta", 0.4639, 0.7245, 0.8393], ["O", 0.5633, 0.2354, 0.756], ["Ta", 0.33, 0.0075, 0.6507], ["La", 0.256, 0.4674, 0.7769]]}, "definitions": "The barrier for holes is the channel's valence edge less the insulator's, and that for electrons is the insulator's conduction edge less the channel's. By our own rule, the glass's valence edge passes over one filled level for every 20 anions, which in oxides usually puts it 0.2 to 0.7 eV under the highest, and with nitrogen can put it further. Its conduction edge passes over up to as many empty levels that are spread over fewer than ten atoms.", "run_times": ["r²SCAN and HSE06 on the channel's crystal (8 atoms): 8 s on 16 vCPUs (Intel Xeon).", "melt, quench and vibrations of the glass with PET-MAD, 6 runs (99 atoms): 1,501 to 2,446 s each on 4 vCPUs (AMD EPYC).", "r²SCAN relaxation of the glass in the DFT code, 6 runs (99 atoms): 170 to 598 s each on 16 vCPUs (AMD EPYC, Intel Xeon).", "levels of the glass in the DFT code, once with HSE06 and twice with dielectric-dependent PBE0, 6 runs (99 atoms): 294 to 474 s each on 16 vCPUs (AMD EPYC, Intel Xeon).", "melt and quench of the insulator on the channel with PET-MAD, 10 runs (279 atoms): 674 to 2,924 s each on 16 vCPUs (AMD EPYC, Intel Xeon).", "r²SCAN relaxation of the stack in the DFT code, 10 runs (375 atoms): 217 to 398 s each on 16 vCPUs (AMD EPYC, Intel Xeon)."]}